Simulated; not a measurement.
{"formula": "Sc6Sn2Si", "space_group": "P-62m", "property": "electric field gradients and quadrupole couplings", "method": {"name": "r²SCAN", "program": "dft", "known_error": "In our tests on 74 crystals, none a known magnet or with a U, 83 quadrupole couplings lay typically 10% from the measured ones, but small ones can be far off, and in four salts with nearly degenerate d orbitals Fe's Mössbauer splittings were mostly 1.6 to 3 times too large."}, "notes": ["The gradients are for atoms at rest. Vzz is the tensor's principal value of largest size. A coupling is the size of eQVzz/h, for the isotope's tabulated quadrupole moment Q (Stone, IAEA, INDC(NDS)-0833, 2021). A site's number counts its element's sites in the structure's order.", "Spin–orbit coupling is left out, which can move the gradients at and beside Sn. In our tests it moved some heavy elements' by next to nothing, and Bi's in Bi₂Se₃ by over half.", "The gradients are those of the magnetic state, whose order, uneven filling of the orbitals or slight distortion can give a site a gradient or an asymmetry that the structure's symmetry forbids. Where it makes a site's atoms differ, the largest is given. An NQR line leaves out the hyperfine field of that order, which would split it.", "The remaining notes are on the crystal's structure and ground state.", "r²SCAN can give a metal moments that are too large, or that the real one lacks, and can choose the wrong order."], "caution": "Some of these results are doubtful; see the notes after them.", "structure": {"cell": {"a": 7.64, "c": 4.035}, "sites": [["Sc", "3f", 0.2427, 0, 0], ["Sc", "3g", 0.5995, 0, 0.5], ["Sn", "2c", "1/3", "2/3", 0], ["Si", "1b", 0, 0, 0.5]], "relaxed_in": "r²SCAN", "starting_structure": "a calculated one from the Alexandria database"}, "values": {"sites": {"Sc1": {"Vzz_1e21_V_per_m2": -1.78, "asymmetry": 0.43, "Vzz_axis": "at right angles to c", "isotope": "45Sc", "quadrupole_coupling_size_MHz": 9.46, "highest_NQR_line_MHz": 1.99}, "Sc2": {"Vzz_1e21_V_per_m2": -0.61, "asymmetry": 0.44, "Vzz_axis": "along c", "isotope": "45Sc", "quadrupole_coupling_size_MHz": 3.27, "highest_NQR_line_MHz": 0.686}, "Sn": {"Vzz_1e21_V_per_m2": 7.38, "asymmetry": 0.0}, "Si": {"Vzz_1e21_V_per_m2": -2.75, "asymmetry": 0.0}}}, "ground_state": {"method": "r²SCAN", "program": "dft", "energy_above_hull_meV_per_atom": 5, "magnetic_order": "ferromagnetic"}, "notes_on_the_results": {"notes": ["At Sn and Si, a coarser mesh of k-points may change the gradient by up to a quarter, or by 0.04 × 10²¹ V/m² where it is small."]}, "run_times": {"this_property": ["r²SCAN single point with electric field gradients, 2 runs (9 atoms, spin-polarised): 57 s (1,296 k-points) and 94 s (2,420 k-points) on 16 vCPUs (AMD EPYC)."]}}